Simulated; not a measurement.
{"step": "O2* → 2 O*", "covered_by": "(Cp)*, 3 in the cell, or 1.6 a nm²", "abbreviations": {"Cp": "cyclopentadienyl, C5H5"}, "face": "Ir(211)", "about": "Part of a network of reactions for the thermal atomic layer deposition of Ir on itself. The slab was cut from the crystal at rev-vdW-DF2's lattice (a = 3.859 Å), and is 8.5 Å thick, with its lowest 50% of atoms held. It has (111) terraces three atoms wide, between (100) steps. In rev-vdW-DF2's tests of this slab with Cl, CO and an adatom, a finer k-mesh than the energies' moved an energy of adsorption by up to 0.008 eV (0.4%), a wider cell (where the site was the same) by 0.009 eV (0.5%), and more held layers by 0.02 eV (1.2%), where the percentages are of those energies' mean size.", "method": "Plane-wave PAW DFT in our DFT code. rev-vdW-DF2 made the structures and vibrations, from starts that learned potentials proposed, and r²SCAN+rVV10, optB88-vdW and RPBE are single points on those structures. optB88-vdW is close kin to rev-vdW-DF2, so their agreement shows little. RPBE has no dispersion, so it binds large fragments too weakly, to the slab and to each other. A star marks what is adsorbed. Energies are electronic, with no zero-point energy unless they say so. PET-MAD ran with D3 dispersion. The slab is Ir120, with its lowest 60 atoms held, in a cell of 1.82 nm² by 25 Å, with a dipole correction. Its k-mesh is 2×2 shifted for structures and 2×2 shifted for energies, which are extrapolated from a Gaussian smearing of 0.2 eV. Each energy had a search for lower electronic states. rev-vdW-DF2's also tested for a magnet, and the other methods have spin only where it found one. In a bond or a structure the slab's atoms are marked (s) and the layer's (l), and z is from the slab's highest atom under the layer alone. Atoms count as bonded within 1.22 times the sum of their covalent radii plus 0.1 Å, and hollows of different stacking aren't told apart. Wavenumbers are with the slab held still, so by the reduced mass the stretch of a bond to one of its atoms is too low, by up to about half where that atom is much the lighter. The layer is held still too, so the stretch of a heavy atom's bond to one of its light atoms can be several times too low. The layer's copies are spectators, and whatever the equation names is added to them. Every structure has that same count, which stay whole on the slab but are arranged anew, and its energy is taken against the layer alone, as its own search arranged it, which needn't be the lowest way. What is added can squeeze the spectators into the rest of a small cell, which can cost more than on a wide face at this coverage. Only a metal atom that is added, bare or in a complex, may bond to spectators, and not if one of its ligands is their like. Any other bond to one counts as another species, and so as another step. Whether such a layer would form, or last at a process's temperature, isn't tested here. Each reactant and product is at its lowest found, in a cell of its own with the whole layer. But O2* was sought by landing the free molecule, so a lower form may lie behind a barrier. A path may pass through such a form, and the values still count from the given one.", "the_layer_alone_in_rev-vdW-DF2": {"copies_by_their_bonds": {"C to 1 Ir (×5)": 3}}, "search": "The learned potential PET-MAD began 18 scans and 40 guesses with the bonds half made, tried tops in 64 further arrangements of the spectators, and refined the lowest. DFT tried 4 of its lowest paths, and a lower one may exist. Moves between sites, of the spectators too, are taken to be faster than the step.", "known_errors": ["Against 15 barriers of small molecules on Ru, Rh, Ir and NiAl, derived from measurements (three are those of functionals that match molecular beams, one of them RPBE), the mean absolute error was 0.41 eV (46% of the mean size) in rev-vdW-DF2, 0.50 (55%) in r²SCAN+rVV10, 0.35 (39%) in optB88-vdW and 0.16 (18%) in RPBE. On average rev-vdW-DF2 put the 7 from the gas 0.56 eV (77%) too low, the 5 splittings on the surface 0.29 eV (31%) too low and the 3 recombinations 0.28 eV (22%) too high. In rev-vdW-DF2, 29 differences between them of over 0.2 eV (0.87 on average) were 58% off, and 86% had the right sign. So rev-vdW-DF2 missed our pass mark (0.2 eV and 25%, with differences under 50% off and 85% right in sign). RPBE met it. Trends between faces are barely tested. No measured case had a halogen, a precursor or a large ligand, or was on Mo or a silicide.", "That check is of clean faces. Among spectators only two values were checked, water's binding among O on Ru and CO's barrier to burning among O on Rh (with 0.44 of a layer, against the measured 0.5), and the mean absolute error was 0.18 eV (20% of the mean size) in rev-vdW-DF2, 0.33 (37%) in r²SCAN+rVV10, 0.18 (21%) in optB88-vdW and 0.27 (30%) in RPBE. These are too few for a pass.", "A lower arrangement may exist. A fragment that is no step's reactant has seldom had such a start.", "Of 161 random states and tops on covered faces, a search twice as long from another seed found one lower by over 0.1 eV for 29 (18%), by 1.12 eV at most, and only a higher one for 25. It found one for 1 of the 2 that had none.", "In 14 random cases with no spin in the narrower cells, VASP's r²SCAN+rVV10 gave the saddles' heights over their two ends within 0.008 eV of this program's on average (1.0% of their mean size), and 0.04 eV at worst."], "outcome": "The top is a saddle that was converged on DFT's forces, with a negative curvature along its mode. DFT relaxations from its two sides gave the structures before and after it. Those could stop at 0.05 eV/Å, so either may be a shelf and no true minimum.", "top_above_the_reactants_eV": {"covered": {"rev-vdW-DF2": 0.01, "r²SCAN+rVV10": 0.02, "optB88-vdW": 0.0, "RPBE": 0.01, "range": "0.02 eV, of values near zero (0.02 eV without RPBE)"}}, "top_above_the_free_molecule_eV": {"covered": {"rev-vdW-DF2": -2.6, "r²SCAN+rVV10": -2.54, "optB88-vdW": -2.64, "RPBE": -2.0, "range": "0.64 eV, 26% of their mean size (0.10 eV without RPBE)", "signs": "agree"}, "clean": {"rev-vdW-DF2": -2.56, "r²SCAN+rVV10": -2.49, "optB88-vdW": -2.58, "RPBE": -1.97}}, "top_above_the_products_eV": {"covered": {"rev-vdW-DF2": 2.62, "r²SCAN+rVV10": 2.81, "optB88-vdW": 2.63, "RPBE": 2.51, "range": "0.30 eV, 11% of their mean size (0.19 eV without RPBE)"}, "clean": {"rev-vdW-DF2": 2.7, "r²SCAN+rVV10": 2.94, "optB88-vdW": 2.7, "RPBE": 2.6}}, "reaction_energy_eV": {"covered": {"rev-vdW-DF2": -2.61, "r²SCAN+rVV10": -2.79, "optB88-vdW": -2.63, "RPBE": -2.51, "range": "0.28 eV, 11% of their mean size (0.18 eV without RPBE)", "signs": "agree"}}, "rise_of_the_top_from_the_clean_face_eV": {"rev-vdW-DF2": -0.04, "r²SCAN+rVV10": -0.05, "optB88-vdW": -0.05, "RPBE": -0.03, "range": "0.02 eV, of values near zero (0.01 eV without RPBE)", "signs": "too near zero to tell"}, "rates": {"about": "By transition-state theory, at kT/h over the highest in free energy of the top and the two sides, with no tunnelling, diffusion or count of equivalent paths. Where two fragments meet, a constant is per site, and is to be multiplied by both coverages. The adsorbate's atoms vibrate harmonically on a rigid slab, with imaginary modes and those under 50 cm⁻¹ raised to that, which understates the entropy of what is loosely bound. They leave out the layer's own vibrations and the entropy of its arrangements.", "°C": [200, 300, 400], "forward": {"rev-vdW-DF2_zero_point_change_to_the_top_eV": -0.02, "rev-vdW-DF2_prefactor_over_the_top_at_300_°C_per_s": "5.8e+12", "log10_rate_constant_per_s": {"rev-vdW-DF2": [12.8, 12.8, 12.8], "r²SCAN+rVV10": [12.6, 12.7, 12.7], "optB88-vdW": [12.9, 12.9, 12.9], "RPBE": [12.9, 12.9, 12.9], "range": [0.3, 0.2, 0.2], "range_without_RPBE": [0.3, 0.2, 0.2]}}, "backward": {"rev-vdW-DF2_zero_point_change_to_the_top_eV": -0.03, "rev-vdW-DF2_prefactor_over_the_top_at_300_°C_per_s": "1.1e+13", "log10_rate_constant_per_s": {"rev-vdW-DF2": [-14.5, -9.7, -6.3], "r²SCAN+rVV10": [-16.6, -11.4, -7.7], "optB88-vdW": [-14.7, -9.8, -6.4], "RPBE": [-13.4, -8.8, -5.5], "range": [3.2, 2.6, 2.2], "range_without_RPBE": [2.1, 1.7, 1.4]}}, "from_the_gas": {"about": "Of an ideal gas that is trapped at every collision, and then either leaves or takes this step, on 15 sites a nm². It assumes a free way to where the path begins, which may be a ready hole in the layer, so the real chance may be orders of magnitude lower.", "collisions_per_site_and_s_at_10_Pa": [14000.0, 13000.0, 12000.0], "log10_chance_per_collision_if_the_way_in_is_free": {"rev-vdW-DF2": [0.0, 0.0, 0.0], "r²SCAN+rVV10": [0.0, 0.0, 0.0], "optB88-vdW": [0.0, 0.0, 0.0], "RPBE": [0.0, 0.0, 0.0], "range": [0.0, 0.0, 0.0], "range_without_RPBE": [0.0, 0.0, 0.0]}}}, "in_rev-vdW-DF2": {"apart": {"O2*": "O to 1 Ir (×2)", "O*": "O to 2 Ir"}, "along_the_path": {"before": {"eV_against_the_top_on_the_structures_mesh": 0.0, "parting_O1–O2_Å": 1.47, "bonded": "O to 1 Ir (×2)"}, "top": {"eV_against_the_top_on_the_structures_mesh": 0.0, "parting_O1–O2_Å": 1.52, "bonded": "O to 1 Ir (×2)"}, "after": {"eV_against_the_top_on_the_structures_mesh": -1.89, "parting_O1–O2_Å": 4.12, "bonded": "O to 2 Ir; O to 1 Ir"}}, "at_the_top": {"bonds_to_the_slab_Å": {"O1–Ir(s)": [1.9], "O2–Ir(s)": [1.9]}, "own_bonds_Å": {"O1–O2": 1.52}, "bader_charge_e": -0.83, "bader_charges_e": {"O1": -0.41, "O2": -0.42}, "work_function_eV": {"the_layer_alone": 4.24, "with_it": 4.42}, "wavenumbers_cm-1": "262i 87 248 281 558 576", "to_the_nearest_spectators_Å": ["O2–H(l) 3.29", "O1–H(l) 4.48", "O2–H(l) 5.31"], "structure_Å": "O1 0.00 0.00 1.71; O2 0.30 -1.49 1.70; Ir(s) -0.58 0.49 -0.04; Ir(s) -0.03 -2.16 -0.04; H(l) -1.14 -4.42 2.09; H(l) 4.30 1.14 2.28; H(l) 5.34 -3.14 2.07"}}, "notes": ["Some of the clean face's values are from a cell of another width."], "doubts": ["The barrier to getting through the layer from the gas has no estimate here, and may be what limits this step."], "run_times": ["a search for a fragment's layers with the learned potential PET-MAD (220 atoms): 7,544 s on 16 vCPUs (AMD EPYC).", "anneals by molecular dynamics, and relaxations with a learned potential, and not DFT (150 atoms): 92 s on one shared H100.", "relaxations with a learned potential, and not DFT (150 atoms): 2 s on one shared H100.", "rev-vdW-DF2 relaxation of a slab in our DFT code, 4 runs (150 atoms): 554 to 1,380 s each on 16 vCPUs (AMD EPYC).", "rev-vdW-DF2 single point on a slab in our DFT code, with a search for lower electronic states, 4 runs (150 to 152 atoms): 77 to 819 s each on 16 vCPUs (AMD EPYC, Intel Xeon).", "a search for a fragment's poses with the learned potential PET-MAD (122 atoms): 337 s on 16 vCPUs (Intel Xeon).", "a search for a step's saddles with the learned potential PET-MAD, 2 runs (122 to 152 atoms): 939 to 1,804 s each on 16 vCPUs (Intel Xeon).", "a search for a fragment's poses among spectators with the learned potential PET-MAD (152 atoms): 380 s on 16 vCPUs (AMD EPYC).", "rev-vdW-DF2 search for a saddle and its ends in our DFT code, with the learned potential PET-MAD choosing the steps (152 atoms): 13,386 s on 16 vCPUs (Intel Xeon).", "r²SCAN+rVV10 single point on a slab in our DFT code, with a search for lower electronic states, 2 runs (150 to 152 atoms): 275 to 1,016 s each on 16 vCPUs (AMD EPYC, Intel Xeon).", "optB88-vdW single point on a slab in our DFT code, with a search for lower electronic states, 2 runs (150 to 152 atoms): 120 to 316 s each on 16 vCPUs (Intel Xeon).", "RPBE single point on a slab in our DFT code, with a search for lower electronic states, 2 runs (150 to 152 atoms): 76 to 218 s each on 16 vCPUs (AMD EPYC, Intel Xeon).", "rev-vdW-DF2 force constants of an adsorbate by finite differences in our DFT code (152 atoms): 782 s on 16 vCPUs (Intel Xeon)."]}